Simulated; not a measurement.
{"formula": "PdCu6", "space_group": "R-3m", "property": "relaxed structure and formation energy", "method": {"name": "r²SCAN", "program": "dft", "known_error": "On alloys and other crystals with few anions or none in our tests, it missed measured formation enthalpies by 0.05 eV per atom and volumes by 1.5% on average. Its competing phases and elements may have used any of our builds. Put on one zero, their energies agreed within 0.13 meV per atom in nine of ten, but about one magnetic run in fifty ended in another state."}, "notes": ["A learned potential took the relaxation's first steps, and DFT finished it. No distortion of lower symmetry was looked for, except any that an order of spins or orbitals brings, so the crystal may be unstable against one.", "The hull is built from a list of measured and predicted phases of these elements, in the same method. Most of those were relaxed by a learned potential and then loosely by DFT, which in a few left the potential's cell as it was.", "In our tests the cohesive energies of 22 transition metals missed by 0.4 eV per atom on average, and a compound carries its elements' errors in proportion.", "The states at the Fermi level are averaged over about 0.1 eV.", "A label such as Cu1 counts that element's sites, in the structure's order.", "The formation energy is relative to fcc Pd (ferromagnetic in r²SCAN, unlike the real metal; the moments lower that metal by about 10 meV per Pd atom) and fcc Cu.", "Our list of phases has no other structure of this formula, so none was compared."], "structure": {"cell": {"a": 4.076, "c": 17.572}, "sites": [["Pd", "3a", 0, 0, 0], ["Cu", "6c", 0, 0, 0.1449], ["Cu", "6c", 0, 0, 0.2817], ["Cu", "6c", 0, 0, 0.4284]], "relaxed_in": "r²SCAN", "before_relaxation": {"source": "a calculated one from the Alexandria database", "space_group": "R-3m", "cell": {"a": 4.129, "c": 17.792}, "sites": [["Pd", "3a", 0, 0, 0], ["Cu", "6c", 0, 0, 0.1447], ["Cu", "6c", 0, 0, 0.2818], ["Cu", "6c", 0, 0, 0.4283]]}}, "values": {"formation_energy_eV_per_atom": -0.014, "energy_above_hull_meV_per_atom": 44, "cohesive_energy_eV_per_atom": 3.94, "band_gap_eV": 0.0, "states_at_fermi_level_per_eV_per_atom": 0.29, "unenhanced_sommerfeld_coefficient_mJ_per_K2_per_mol_of_atoms": 0.69, "density_g_per_cm3": 9.61, "volume_Å3_per_atom": 12.04, "magnetic_order": "none", "dimensions_of_bonding": 3, "is_polar": false, "nearest_neighbours_Å": {"Cu–Cu": 2.4, "Pd–Cu": 2.52}, "neighbours": {"Pd": "14 Cu (6 at 2.52, 2 at 2.55 and 6 at 2.89 Å)", "Cu1": "13 Cu (7 at 2.40 to 2.51 and 6 at 2.87 Å) and 1 Pd at 2.55 Å", "Cu2": "8 Cu at 2.40 to 2.87 Å and 3 Pd at 2.52 Å", "Cu3": "11 Cu at 2.47 to 2.87 Å and 3 Pd at 2.89 Å"}, "lowest_mixture_of_other_formulas": [{"formula": "PdCu3", "space_group": "P4/mmm", "share_of_atoms": 0.571, "formation_energy_eV_per_atom": -0.102, "structure_is_from": "the Materials Project"}, {"formula": "Cu", "share_of_atoms": 0.429}], "energy_above_that_mixture_meV_per_atom": 44}, "notes_on_the_results": {"notes": ["The relaxed crystal is itself among the listed phases, one from Alexandria.", "No lower state came from starting with parallel or opposed spins."]}, "run_times": {"relaxation_and_ground_state": ["The learned potential PET-MAD, first guess at the structure, which DFT may not use (7 atoms): 15 s on 4 vCPUs (Intel Xeon).", "r²SCAN single point, 7 runs: from 7 s (7 atoms, 392 k-points, light settings) to 21 s (14 atoms, 196 k-points, spin-polarised, light settings) on 4 vCPUs (AMD EPYC), summing to 79 s.", "r²SCAN single point, 2 runs (14 atoms, 196 k-points, spin-polarised, light settings): 14 to 15 s each on 16 vCPUs (AMD EPYC).", "r²SCAN relaxation (7 atoms, 500 k-points, 7 steps): 9 s on 4 vCPUs (AMD EPYC).", "r²SCAN single point with band energies (7 atoms, 675 k-points, bands at 264 k-points): 23 s on 4 vCPUs (AMD EPYC).", "Together these used 16 vCPU-minutes."]}}